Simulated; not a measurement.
{"formula": "K4Nb6O17", "space_group": "Pnma", "property": "the optical frequencies, with the atoms that move in each", "method": {"name": "lattice dynamics at Γ, starting from the crystal as relaxed in r²SCAN", "program": "our DFT code", "run_in": "r²SCAN", "as_run": ["Our DFT code calculated the vibrations at Γ by perturbation theory in r²SCAN, for the relaxed crystal."], "in_general": "The harmonic frequencies at the zone centre of the primitive cell are calculated in the ground state's own method and magnetic order, for a metal or an insulator. They leave out the longitudinal shift, anharmonicity and the rest of the zone, so they can't show that a crystal is stable. Against 15 or more crystals' measurements, r²SCAN's and HSE06's highest frequency was typically 2 or 3% off, more if soft. Our DFT code gives the force constants, or VASP the forces on displaced atoms, from which our own scripts take them. The scripts impose the crystal's symmetry and the acoustic sum rule, and find the modes."}, "notes": ["Our DFT code calculated the vibrations at Γ by perturbation theory in r²SCAN, for the relaxed crystal."], "caution": "Some of these results are doubtful; see the notes after them.", "values": {"lowest_optical_vibration_at_Γ_in_cm⁻¹": 18, "highest_vibration_at_Γ_without_the_longitudinal_shift_in_cm⁻¹": 918}, "structure": {"cell": {"a": 33.088, "b": 7.829, "c": 6.496}, "sites": [["K", "4c", 0.0192, 0.25, 0.2214], ["K", "4c", 0.084, 0.25, 0.6629], ["K", "4c", 0.2174, 0.25, 0.3479], ["K", "4c", 0.281, 0.25, 0.8466], ["Nb", "4c", 0.4051, 0.25, 0.3574], ["Nb", "4c", 0.4514, 0.25, 0.8143], ["Nb", "8d", 0.1259, 0.0069, 0.2341], ["Nb", "8d", 0.1748, 0.0025, 0.7907], ["O", "4c", 0.0036, 0.25, 0.6286], ["O", "4c", 0.1199, 0.25, 0.211], ["O", "4c", 0.1694, 0.25, 0.7727], ["O", "4c", 0.3424, 0.25, 0.2813], ["O", "4c", 0.3805, 0.25, 0.6946], ["O", "4c", 0.4296, 0.25, 0.1056], ["O", "4c", 0.4545, 0.25, 0.5107], ["O", "8d", 0.068, 0.5118, 0.3057], ["O", "8d", 0.1087, 0.5125, 0.9091], ["O", "8d", 0.1488, 0.0033, 0.4937], ["O", "8d", 0.1793, 0.5018, 0.0889], ["O", "8d", 0.2255, 0.5238, 0.707]], "relaxed_in": "r²SCAN", "starting_structure": "a measured one from the Crystallography Open Database"}, "notes_on_the_results": {"notes": ["Optical vibrations at Γ in cm⁻¹, each with the element that has the largest share of its kinetic energy: 18 (58% Nb), 21 (59% Nb), 22 (59% Nb), 22 (60% Nb), 29 (62% Nb), 31 (64% Nb), 40 (58% Nb), 43 (60% Nb), 58 (55% Nb), 70 (57% Nb), 70 (80% K), 71 (60% Nb), 71 (87% K), 71 (63% Nb), 71 (67% K), 71 (65% Nb), 72 (97% K), 74 (74% K), 75 (76% K), 75 (70% K), 76 (75% K), 81 (73% K), 82 (76% Nb), 82 (76% Nb), 83 (60% K), 84 (72% Nb), 84 (74% Nb), 86 (80% K), 86 (59% K), 87 (47% K), 90 (56% K), 92 (60% K), 94 (63% K), 95 (75% K), 95 (63% K), 95 (73% K), 96 (86% K), 96 (80% K), 98 (83% K), 98 (69% Nb), 98 (62% Nb), 99 (79% K), 99 (54% Nb), 99 (53% Nb), 99 (76% K), 102 (87% K), 103 (90% K), 104 (86% K), 104 (84% K), 107 (47% K), 108 (66% K), 109 (59% K), 109 (83% K), 110 (82% K), 110 (49% K), 111 (79% K), 111 (80% K), 112 (74% K), 113 (75% K), 115 (47% O), 116 (68% O), 116 (74% O), 117 (63% O), 118 (78% K), 118 (78% K), 122 (57% K), 123 (81% K), 123 (79% K), 125 (50% O), 129 (71% K), 134 (60% Nb), 134 (58% Nb), 135 (53% Nb), 136 (52% Nb), 139 (52% K), 141 (48% K), 141 (44% K), 142 (50% K), 143 (47% K), 144 (57% O), 144 (75% K), 145 (72% O), 147 (53% K), 150 (55% O), 151 (44% K), 158 (64% O), 158 (62% O), 159 (64% O), 160 (55% O), 160 (61% O), 161 (40% O), 162 (48% O), 162 (56% O), 165 (41% O), 167 (44% O), 167 (57% O), 172 (42% O), 174 (81% O), 174 (72% O), 175 (75% O), 175 (83% O), 183 (79% O), 184 (69% O), 185 (63% O), 188 (72% O), 188 (72% O), 189 (63% O), 191 (76% O), 191 (61% O), 192 (80% O), 193 (59% O), 194 (78% O), 194 (81% O), 197 (78% O), 201 (71% O), 203 (83% O), 204 (83% O), 209 (57% O), 209 (57% O), 211 (51% O), 212 (53% O), 213 (50% Nb), 213 (61% O), 213 (60% O), 214 (57% O), 215 (56% O), 216 (53% O), 217 (70% Nb), 217 (52% Nb), 217 (67% Nb), 218 (66% Nb), 218 (65% Nb), 219 (47% Nb), 221 (68% O), 224 (72% O), 225 (69% O), 227 (74% O), 229 (87% O), 230 (86% O), 233 (88% O), 233 (87% O), 240 (83% O), 241 (76% O), 245 (61% O), 246 (71% O), 247 (71% O), 247 (57% O), 247 (78% O), 248 (75% O), 250 (59% O), 252 (54% O), 255 (86% O), 256 (85% O), 267 (67% O), 267 (58% O), 267 (64% O), 267 (55% O), 267 (62% O), 267 (66% O), 267 (57% O), 267 (69% O), 269 (74% O), 269 (71% O), 271 (76% O), 271 (77% O), 277 (88% O), 278 (88% O), 278 (89% O), 278 (89% O), 286 (77% O), 287 (79% O), 288 (78% O), 288 (79% O), 293 (79% O), 294 (77% O), 294 (81% O), 294 (77% O), 301 (69% O), 302 (74% O), 302 (70% O), 303 (73% O), 311 (85% O), 311 (87% O), 312 (87% O), 312 (95% O), 313 (95% O), 313 (88% O), 313 (94% O), 314 (94% O), 317 (80% O), 317 (80% O), 318 (75% O), 318 (75% O), 333 (74% O), 334 (74% O), 334 (75% O), 334 (73% O), 347 (88% O), 347 (87% O), 347 (87% O), 347 (89% O), 367 (62% O), 368 (62% O), 373 (67% O), 373 (64% O), 374 (97% O), 375 (97% O), 376 (98% O), 377 (98% O), 382 (56% Nb), 383 (51% O), 383 (52% O), 383 (51% Nb), 394 (73% O), 397 (66% O), 398 (65% O), 398 (66% O), 399 (89% O), 399 (90% O), 400 (89% O), 400 (89% O), 426 (81% O), 426 (81% O), 427 (78% O), 427 (81% O), 446 (97% O), 446 (97% O), 448 (97% O), 448 (97% O), 454 (88% O), 455 (89% O), 455 (89% O), 456 (87% O), 464 (83% O), 470 (89% O), 470 (89% O), 470 (90% O), 497 (80% O), 498 (80% O), 500 (80% O), 501 (81% O), 504 (93% O), 505 (93% O), 505 (92% O), 505 (92% O), 525 (90% O), 526 (95% O), 526 (95% O), 526 (95% O), 527 (95% O), 528 (92% O), 529 (91% O), 535 (95% O), 537 (93% O), 538 (94% O), 540 (90% O), 540 (89% O), 550 (91% O), 551 (91% O), 553 (92% O), 554 (91% O), 561 (86% O), 561 (87% O), 561 (87% O), 562 (87% O), 566 (89% O), 573 (88% O), 573 (88% O), 573 (89% O), 574 (89% O), 579 (86% O), 580 (85% O), 581 (85% O), 587 (90% O), 588 (89% O), 593 (89% O), 593 (89% O), 606 (92% O), 606 (92% O), 606 (92% O), 606 (92% O), 637 (89% O), 637 (89% O), 638 (89% O), 638 (89% O), 644 (87% O), 645 (87% O), 645 (87% O), 646 (87% O), 697 (92% O), 729 (92% O), 729 (92% O), 731 (94% O), 770 (×2, 88% O), 794 (88% O), 794 (88% O), 813 (93% O), 830 (94% O), 831 (94% O), 831 (95% O), 857 (91% O), 872 (84% O), 872 (84% O), 880 (94% O), 880 (94% O), 883 (94% O), 883 (94% O), 884 (85% O), 884 (85% O), 890 (99% O), 890 (99% O), 890 (99% O), 890 (99% O), 903 (94% O), 904 (92% O), 905 (87% O), 906 (95% O), 906 (94% O), 913 (87% O), 918 (85% O). In a polar crystal these are the transverse frequencies.", "The lowest frequency is too near zero to tell whether the crystal would distort, since for such a vibration a real one under 20 cm⁻¹ can't be told from an imaginary one.", "Each element's frequency in cm⁻¹, if one of its atoms moved in every primitive cell, all in step, with the other atoms held, as a root mean square over sites and directions: K 119, Nb 308 and O 478. The root mean square of all the frequencies at Γ, with the three acoustic ones as zero, is 409 cm⁻¹."], "on_the_method": {"caveats": ["The lowest frequency is too near zero to tell whether the crystal would distort, since for such a vibration a real one under 20 cm⁻¹ can't be told from an imaginary one."]}}, "run_times": {"this_calculation": ["Our DFT code, r²SCAN DFPT Γ-point phonons with their ground state (108 atoms, 12 k-points): 97 min on 16 vCPUs (Intel Xeon)."]}}